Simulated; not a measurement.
{"formula": "MoO3", "space_group": "P2_1/m", "property": "electronic permittivity and Born charges", "method": {"name": "HSE06 perturbation theory, with the ions held, on the structure from r²SCAN+rVV10", "program": "dft", "known_error": "In our tests of HSE06 on 19 crystals without moments, the electronic permittivity was typically 2% from the measured one, and at worst 35% too low."}, "notes": ["The indices and the reflectance, at normal incidence, hold well below the gap and above the vibrations, and the polarisability is by Clausius and Mossotti's relation. A single permittivity is a mean over directions, and the single index and the reflectance follow from the mean electronic permittivity. The principal indices are listed lowest first, and the birefringence is their spread.", "Tensors have x along a and y in the plane of a and b, and a Born tensor is that of the atom at its site's listed position, with a row for each direction of the field. An element's sites are numbered in the structure's order.", "The structure's stability wasn't tested in HSE06.", "The remaining notes are on the crystal's structure and ground state.", "The gap in r²SCAN+rVV10 is typically 20 to 30% too narrow, by our tests."], "caution": "The crystal's structure or ground state is in some doubt; see the notes after the results.", "values": {"electronic_permittivity": 4.68, "refractive_index": 2.16, "principal_refractive_indices": [1.979, 2.225, 2.274], "birefringence": 0.295, "reflectance_below_the_gap": 0.135, "electronic_polarisability_Å3_per_formula_unit": 6.5, "electronic_permittivity_tensor": [[4.88, 0, -0.26], [0, 5.17, 0], [-0.26, 0, 3.99]], "born_charges_e": [{"site": "Mo", "mean": 6.36, "tensor": [[6.76, 0, -0.58], [0, 7.44, 0], [-0.59, 0, 4.87]]}, {"site": "O1", "mean": -1.21, "tensor": [[-0.67, 0, 0.46], [0, -0.59, 0], [0.29, 0, -2.38]]}, {"site": "O2", "mean": -2.25, "tensor": [[-4.92, 0, 0.37], [0, -1.11, 0], [0.52, 0, -0.73]]}, {"site": "O3", "mean": -2.89, "tensor": [[-1.17, 0, -0.26], [0, -5.75, 0], [-0.22, 0, -1.75]]}]}, "measured": ["Measured on MoO3 (Pnma): electronic permittivity 5.7.", "Measured on MoO3 (Pnma): electronic permittivity 5.31.", "Measured on MoO3 (Pnma): refractive index 2.3."], "structure": {"cell": {"a": 3.906, "b": 3.677, "c": 7.077, "beta": 103.55}, "sites": [["Mo", "2e", 0.1672, 0.25, 0.2102], ["O", "2e", 0.2275, 0.25, 0.4517], ["O", "2e", 0.5961, 0.25, 0.1778], ["O", "2e", 0.9438, 0.25, 0.8674]], "relaxed_in": "r²SCAN+rVV10", "starting_structure": "a calculated one from the Materials Project"}, "ground_state": {"method": "r²SCAN+rVV10", "program": "dft", "energy_above_hull_meV_per_atom": 24, "magnetic_order": "none"}, "notes_on_the_results": {"notes": ["Light that passes straight through the layers has indices of 2.206 and 2.274, which differ by 0.068.", "The remaining notes are on the crystal's structure and ground state.", "The crystal lies 24 meV per atom above another structure of this formula, in space group P2_1/c."]}, "run_times": {"this_property": ["HSE06 single point (8 atoms, 24 k-points): 11 s on 16 vCPUs (AMD EPYC).", "HSE06 DFPT permittivity and Born charges with their ground state (8 atoms, 24 k-points): 75 s on 16 vCPUs (AMD EPYC).", "HSE06 DFPT permittivity and Born charges with their ground state (8 atoms, 96 k-points, 96-point k-mesh for the field's response in a reduced basis, 36-point k-mesh for the exact exchange in that response): 6.9 min on 32 vCPUs (AMD EPYC).", "Together these used 4.1 vCPU-hours."]}}